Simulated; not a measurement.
{"property": "how strain changes a point defect's energies", "host": "zinc-blende CdTe", "formula": "CdTe", "defect": "Ir on a site of Cd", "symbol": "Ir_Cd", "method": "Plane-wave PAW DFT, in a supercell of 256 sites with one k-point away from Γ, Gaussian smearing of 0.01 eV and no symmetry, at 0 K and without vibrations, dispersion or spin–orbit coupling. Each charge starts from its own lowest site, structure and spin, which a search of many sites, rebonded shapes and random moves had found in r²SCAN and HSE06, without strain. Other low shapes or spins were tried again here, and any that came lower was taken. HSE06 relaxed the atoms to 0.005 eV/Å without strain, and to 0.01 at each strain of the series. DD-r²SCAN and r²SCAN each moved the atoms again, without strain. Each method has its own lattice and elastic constants, and its cutoff's middle is 390 eV in HSE06, 570 eV in DD-r²SCAN and 570 eV in r²SCAN. DD-r²SCAN is a dielectric-dependent global hybrid on r²SCAN, whose 13.3% of exact exchange is the inverse of r²SCAN's optical permittivity. Each relaxed cell was searched for lower electronic states, with an open shell's net spin held. A strained one starts from the unstrained structure and magnetic order, so another form may come lower under strain. Dipoles come from the stress less the perfect supercell's, averaged over the defect's own symmetry. Charged formation energies have Kumagai and Oba's correction, with r²SCAN's static permittivity and its slope in the strain. Their dipoles take the band edge's own slope, in place of the program's estimated offset.", "known_error": "Against measurements, and as a share of their mean size, HSE06 missed the volumes of 12 dopants in Si, Ge, GaAs and diamond by 20% on average, the pressure shifts of 16 levels in Si, Ge, GaAs and InP by 19%, and the traceless dipoles of 6 defects in Si and diamond by 26%, with every clear sign right. Most of those levels' shifts are largely the band's own. No other host was checked, and so no oxide or nitride.", "definitions": "Strain and stress are positive in tension. The conventional cell's a lies along x and its b in the plane of x and y, and tensors are listed as xx, yy, zz, yz, xz and xy. The elastic dipole is minus the formation energy's slope in the strain, with the atoms' chemical potentials fixed. The relaxation volume is that energy's slope in the pressure, where 1 Å³ is 6.24 meV/GPa. It's the crystal's change of volume at a fixed number of sites. An atom's listed neighbours are only its nearest, and may leave out bonds that are over about a tenth longer. A charged defect's values depend on where its electrons go, and have the Fermi level tied to the valence band's top unless they name the conduction band. Where a strain splits either edge, dipoles and slopes take its mean, while the series takes the highest valence state and the lowest conduction one. Under biaxial strain the crystal is a film on the named plane with a free face, and under uniaxial stress a bar along the named direction with free sides, both by linear elasticity. Slopes are for the printed orientation under each equivalent plane or direction. The series takes at each sign the one that lowers the energy most, as if the defect could turn. Each charge is oriented and turned by itself, so the difference of two charges' printed slopes needn't be a level's.", "notes": ["At the charge +1: Another spin lay close in the search, so the spin is uncertain.", "By the search it can also take the charge +2, at which it wasn't strained."], "host_crystal": {"space_group": "F-43m", "a_b_c_Å": {"HSE06": [6.564, 6.564, 6.564], "DD-r²SCAN": [6.542, 6.542, 6.542], "r²SCAN": [6.557, 6.557, 6.557]}, "volume_per_atom_Å3": {"HSE06": 35.35, "DD-r²SCAN": 34.99, "r²SCAN": 35.25}, "bulk_modulus_GPa": {"HSE06": 40, "DD-r²SCAN": 42, "r²SCAN": 40}, "elastic_constants_in_HSE06_GPa": {"C11": 52, "C12": 33, "C44": 20}, "band_gap_eV": {"HSE06": 1.5, "DD-r²SCAN": 1.83, "r²SCAN": 1.17}, "gap_under_pressure_meV_per_GPa": {"HSE06": 86.0, "DD-r²SCAN": 83.1, "r²SCAN": 79.6}, "dipole_to_add_per_unit_charge_for_the_conduction_band_in_HSE06_eV": [3.4, 3.4, 3.4, 0.0, 0.0, 0.0]}, "states": [{"charge": 1, "net_spin_μB": 2, "structure_in_HSE06": {"point_group_within_0.04_Å": "-42m", "in_words": "One Ir has 4 Te at 2.60 Å, and lies on a site of Cd, which in the perfect crystal has 4 neighbours at a mean 2.84 Å. The largest moments, in μB, are 1.11 on Ir, 0.14 on Te, 0.14 on Te and 0.14 on Te.", "nearest_atoms_Å": ["Ir 0.00 0.00 0.00", "Te -1.55 -1.39 -1.55", "Te 1.56 1.39 -1.55", "Te 1.55 -1.39 1.55", "Te -1.55 1.39 1.56"]}, "Bader_charges_and_volumes_in_HSE06": "Ir -0.18 e and 28.1 Å³; the perfect host's Cd +0.63 e and 24.9 Å³; the perfect host's Te -0.63 e and 45.7 Å³", "elastic_dipole_eV": {"HSE06": [-2.3, -5.8, -2.3, 0.0, 0.0, 0.0], "DD-r²SCAN": [-2.4, -6.0, -2.4, 0.0, 0.0, 0.0], "r²SCAN": [-2.6, -5.9, -2.6, 0.0, 0.0, 0.0]}, "relaxation_volume_Å3": {"HSE06": -14.1, "DD-r²SCAN": -13.7, "r²SCAN": -14.5}, "relaxation_volume_with_the_Fermi_level_at_the_conduction_band_Å3": {"HSE06": -0.3, "DD-r²SCAN": -0.4, "r²SCAN": -1.8}, "slopes_of_the_formation_energy": {"meV_per_%_of_biaxial_strain": {"(0 0 1), (1 0 0)": {"HSE06": 51, "DD-r²SCAN": 52, "r²SCAN": 50}, "(0 1 0)": {"HSE06": -29, "DD-r²SCAN": -32, "r²SCAN": -28}}, "meV_per_%_of_strain_under_uniaxial_stress": {"[1 1 0], [1 -1 0], [0 1 1], [0 1 -1]": {"HSE06": 25, "DD-r²SCAN": 26, "r²SCAN": 25}, "[1 0 -1], [1 0 1]": {"HSE06": -15, "DD-r²SCAN": -16, "r²SCAN": -14}}}}, {"charge": 0, "net_spin_μB": 3, "structure_in_HSE06": {"point_group_within_0.04_Å": "-43m", "in_words": "One Ir has 4 Te at 2.65 Å, and lies on a site of Cd, which in the perfect crystal has 4 neighbours at a mean 2.84 Å. The largest moments, in μB, are 1.80 on Ir, 0.18 on Te, 0.18 on Te and 0.18 on Te.", "nearest_atoms_Å": ["Ir 0.00 0.00 0.00", "Te -1.53 -1.53 -1.53", "Te 1.53 1.53 -1.53", "Te 1.53 -1.53 1.53", "Te -1.53 1.53 1.53"]}, "Bader_charges_and_volumes_in_HSE06": "Ir -0.10 e and 28.9 Å³", "elastic_dipole_eV": {"HSE06": [-4.1, -4.1, -4.1, 0.0, 0.0, 0.0], "DD-r²SCAN": [-4.2, -4.2, -4.2, 0.0, 0.0, 0.0], "r²SCAN": [-4.2, -4.2, -4.2, 0.0, 0.0, 0.0]}, "relaxation_volume_Å3": {"HSE06": -16.6, "DD-r²SCAN": -15.9, "r²SCAN": -16.8}, "slopes_of_the_formation_energy": {"meV_per_%_of_biaxial_strain": {"(0 0 1), (0 1 0), (1 0 0)": {"HSE06": 29, "DD-r²SCAN": 27, "r²SCAN": 28}}, "meV_per_%_of_strain_under_uniaxial_stress": {"[1 1 0], [1 -1 0], [1 0 -1], [0 1 1], [0 1 -1], [1 0 1]": {"HSE06": 14, "DD-r²SCAN": 14, "r²SCAN": 14}}}}, {"charge": -1, "net_spin_μB": 2, "structure_in_HSE06": {"point_group_within_0.04_Å": "mm2", "in_words": "One Ir has 4 Te at 2.62 to 2.67 Å, and lies 0.27 Å from a site of Cd, which in the perfect crystal has 4 neighbours at a mean 2.84 Å. The host's other largest moves are Te by 0.34 Å and Te by 0.34 Å. The largest moments, in μB, are 1.34 on Ir, 0.10 on Te and 0.10 on Te.", "nearest_atoms_Å": ["Ir 0.00 0.00 0.00", "Te -1.21 -1.65 -1.65", "Te -1.21 1.65 1.65", "Te 1.70 1.45 -1.45", "Te 1.70 -1.45 1.45"]}, "Bader_charges_and_volumes_in_HSE06": "Ir -0.27 e and 29.8 Å³", "elastic_dipole_eV": {"HSE06": [-6.5, -4.8, -4.8, 1.9, 0.0, 0.0], "DD-r²SCAN": [-6.8, -5.0, -5.0, 1.9, 0.0, 0.0], "r²SCAN": [-6.6, -4.8, -4.8, 1.9, 0.0, 0.0]}, "relaxation_volume_Å3": {"HSE06": -21.7, "DD-r²SCAN": -21.4, "r²SCAN": -21.4}, "relaxation_volume_with_the_Fermi_level_at_the_conduction_band_Å3": {"HSE06": -35.4, "DD-r²SCAN": -34.8, "r²SCAN": -34.2}, "slopes_of_the_formation_energy": {"meV_per_%_of_biaxial_strain": {"(0 0 1), (0 1 0)": {"HSE06": 51, "DD-r²SCAN": 51, "r²SCAN": 49}, "(1 0 0)": {"HSE06": 10, "DD-r²SCAN": 9, "r²SCAN": 8}}, "meV_per_%_of_strain_under_uniaxial_stress": {"[1 1 0], [1 -1 0], [1 0 -1], [1 0 1]": {"HSE06": 25, "DD-r²SCAN": 26, "r²SCAN": 25}, "[0 1 1]": {"HSE06": -14, "DD-r²SCAN": -15, "r²SCAN": -15}, "[0 1 -1]": {"HSE06": 24, "DD-r²SCAN": 24, "r²SCAN": 22}}}}], "levels": [{"transition": "(+1/0)", "above_the_valence_band_eV": {"HSE06": 0.4, "DD-r²SCAN": 0.46, "r²SCAN": 0.3}, "growth_of_its_distance_from_the_valence_band_meV_per_GPa": {"HSE06": -16, "DD-r²SCAN": -14, "r²SCAN": -14}, "growth_of_its_distance_from_the_conduction_band_meV_per_GPa": {"HSE06": 102, "DD-r²SCAN": 97, "r²SCAN": 94}}, {"transition": "(0/-1)", "notes": ["In r²SCAN it lies outside the gap."], "above_the_valence_band_eV": {"HSE06": 1.48, "DD-r²SCAN": 1.61, "r²SCAN": 1.25}, "growth_of_its_distance_from_the_valence_band_meV_per_GPa": {"HSE06": -31, "DD-r²SCAN": -34, "r²SCAN": -29}, "growth_of_its_distance_from_the_conduction_band_meV_per_GPa": {"HSE06": 117, "DD-r²SCAN": 118, "r²SCAN": 108}}], "agreement_of_the_methods": "Each of the defect's volumes and slopes has 3 methods. Of the 20 that aren't close to zero, they agree on every sign, and their range is a median 6% of the largest size. They agree on the order of the charges' volumes.", "series_in_HSE06": {"hydrostatic_pressure": {"volume_change_%": [-1.5, 0.0, 1.5], "pressure_GPa": [0.61, 0.0, -0.57], "band_gap_eV": [1.552, 1.501, 1.45], "charge_+1": {"change_in_formation_energy_meV": [-53, 0, 50], "the_same_at_the_conduction_band_meV": [-2, 0, 0], "mean_distance_from_Ir_to_its_4_nearest_Te_Å": [2.594, 2.602, 2.609]}, "charge_0": {"change_in_formation_energy_meV": [-62, 0, 61], "mean_distance_from_Ir_to_its_4_nearest_Te_Å": [2.643, 2.653, 2.663]}, "charge_-1": {"change_in_formation_energy_meV": [-82, 0, 78], "mean_distance_from_Ir_to_its_4_nearest_Te_Å": [2.637, 2.647, 2.656]}, "(+1/0)_above_the_valence_band_eV": [0.389, 0.398, 0.408], "(0/-1)_above_the_valence_band_eV": [1.457, 1.477, 1.494], "notes": ["At +1.5%, (0/-1) lies in the conduction band, so the charge -1 isn't stable in the gap there, though the supercell holds it."]}, "biaxial_strain_on_(0 0 1)_unless_another_is_named": {"strain_%": [-2.0, -1.0, 0.0, 1.0, 2.0], "stress_GPa": [-0.88, -0.43, 0.0, 0.41, 0.79], "volume_change_per_unit_strain": 0.7, "band_gap_eV": [1.487, 1.497, 1.501, 1.427, 1.356], "rise_of_the_valence_top_beyond_its_mean_slope_meV": [56, 27, 0, 48, 92], "what_spin–orbit_coupling_would_add_to_that_rise_meV": [2, 1, 0, -23, -43], "charge_+1": {"plane": ["(0 0 1)", "(0 0 1)", null, "(0 1 0)", "(0 1 0)"], "change_in_formation_energy_meV": [-51, -26, 0, 20, 37], "the_same_at_the_conduction_band_meV": [-64, -29, 0, -54, -108], "mean_distance_from_Ir_to_its_4_nearest_Te_Å": [2.595, 2.598, 2.602, 2.604, 2.608]}, "charge_0": {"change_in_formation_energy_meV": [-56, -28, 0, 29, 59], "mean_distance_from_Ir_to_its_4_nearest_Te_Å": [2.644, 2.648, 2.653, 2.658, 2.662]}, "charge_-1": {"plane": ["(0 0 1)", "(0 0 1)", null, "(1 0 0)", "(1 0 0)"], "change_in_formation_energy_meV": [-163, -79, 0, -37, -68], "mean_distance_from_Ir_to_its_4_nearest_Te_Å": [2.638, 2.642, 2.647, 2.651, 2.655]}, "(+1/0)_above_the_valence_band_eV": [0.393, 0.395, 0.398, 0.408, 0.421], "(0/-1)_above_the_valence_band_eV": [1.37, 1.426, 1.477, 1.41, 1.349]}, "uniaxial_stress_along_[1 1 0]_unless_another_is_named": {"strain_%": [-1.0, 0.0, 1.0], "stress_GPa": [-0.42, 0.0, 0.41], "volume_change_per_unit_strain": 0.35, "band_gap_eV": [1.472, 1.501, 1.464], "rise_of_the_valence_top_beyond_its_mean_slope_meV": [40, 0, 24], "what_spin–orbit_coupling_would_add_to_that_rise_meV": [-18, 0, -5], "charge_+1": {"direction": ["[1 1 0]", null, "[1 0 -1]"], "change_in_formation_energy_meV": [11, 0, 10], "the_same_at_the_conduction_band_meV": [-18, 0, -27], "mean_distance_from_Ir_to_its_4_nearest_Te_Å": [2.6, 2.602, 2.603]}, "charge_0": {"change_in_formation_energy_meV": [-14, 0, 14], "mean_distance_from_Ir_to_its_4_nearest_Te_Å": [2.651, 2.653, 2.655]}, "charge_-1": {"direction": ["[1 1 0]", null, "[0 1 1]"], "change_in_formation_energy_meV": [-66, 0, -37], "mean_distance_from_Ir_to_its_4_nearest_Te_Å": [2.644, 2.647, 2.648]}, "(+1/0)_above_the_valence_band_eV": [0.374, 0.398, 0.403], "(0/-1)_above_the_valence_band_eV": [1.425, 1.477, 1.425]}}, "run_times": ["r²SCAN relaxation and search for lower states of the perfect supercell, in the DFT code (256 atoms): 602 s on 32 vCPUs (AMD EPYC).", "r²SCAN relaxation, in the DFT code, 4 runs (256 atoms): 546 to 2,503 s each on 32 vCPUs (AMD EPYC 9755).", "HSE06 relaxation and search for lower states of the perfect supercell, in the DFT code (256 atoms): 171 s on one H100.", "HSE06 relaxation, in the DFT code, 2 runs (256 atoms): 45 to 107 s each on one H100.", "HSE06 relaxation and search for lower states, in the DFT code, 3 runs (256 atoms): 191 to 306 s each on one H100.", "HSE06 relaxations and searches for lower states under strain of the perfect supercell, in the DFT code, 7 runs (256 atoms): 313 to 651 s each on one H100.", "HSE06 relaxations and searches for lower states under strain, in the DFT code, 3 runs (256 atoms): 1,362 to 2,170 s each on one H100.", "DD-r²SCAN relaxation and search for lower states of the perfect supercell, in the DFT code (256 atoms): 334 s on one H200.", "DD-r²SCAN relaxation and search for lower states, in the DFT code, 3 runs (256 atoms): 426 to 617 s each on one H100.", "r²SCAN relaxation and search for lower states, in the DFT code, 3 runs (256 atoms): 2,574 to 3,037 s each on 32 vCPUs (AMD EPYC 9755, Intel Xeon 6975P-C)."]}